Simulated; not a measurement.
{"material": "amorphous Nb₁₆La₁₄Te₇₀ oxide", "family": "optical oxide films and glasses", "design": {"base": "Te", "second": "Nb", "second_percent": 16, "third": "La", "third_percent": 14, "fourth": null, "fourth_percent": 0}, "nominal_atomic_percent": {"La": 4.65, "Nb": 5.32, "O": 66.78, "Te": 23.26}, "method": "One cell of this glass, which learned potentials quenched from the melt and DFT then relaxed. One cell's values scatter about the glass's. Springs kept the hot anions from pairing. So fast a quench leaves more disorder than a real glass has, and the composition may really crystallise or unmix. VASP then calculated the cells in r²SCAN+rVV10 at one k-point, without spin. A cell counts as relaxed if no force is over 0.15 eV/Å. A learned potential proposes how the ions follow a strain or a field, and directions in which it slides are pinned. That can leave one cell's modulus a fifth too high. The moduli are Voigt's averages, an upper bound. Neighbours are counted within 1.32 times the cation's usual distance to its three nearest anions, and their means are over the cations. The mean bond length averages each kind of bond's median. The formation energy is from the elements' crystals and molecules, whose runs had their own cutoff and k-meshes, with no correction. The electrons' responses are plain r²SCAN's. The spectrum is of independent electrons on a finer mesh, with the empty bands raised by HSE06's shift. Tauc's line is fitted where α is 30,000 to 200,000 per cm, and no gap is given where it ends well below the cells' lowest transitions. The index is at 633 nm, from ε∞ in a finite field, with that spectrum's dispersion.", "check_against_measurements": {"summary": "Against measurements on dense films and bulk glasses of oxides and oxynitrides, this method's mean error, and its root-mean-square error in a change, were: density 1% low and 5% (45 cases); Young's modulus 18% low and 21% (29 cases); index 1% high and 3% (34 cases); dielectric constant κ 3% low and 37% (76 cases); Tauc gap 13% low and 23% (31 cases, and 1 with no value). Over amorphous materials of all sorts, they were 1% high and 2% for 50 bond lengths, and 1% high and 13% for 53 coordination numbers. No formation energy or thermal conductivity was compared.", "properties": {"density": {"bar": "met", "least_change_taken_as_resolved": "12%"}, "Young's modulus": {"bar": "missed, with an error in a change of 21% (23% among films), against a bar of 11% and 64% for predicting no change", "least_change_taken_as_resolved": "26%"}, "refractive index": {"bar": "missed, with an error in a change of 4.1% among films, against a bar of 3.5% and 19% for predicting no change", "least_change_taken_as_resolved": "7%"}, "dielectric constant κ": {"bar": "missed, with an error in a change of 37% (45% among films), against a bar of 15% and 90% for predicting no change", "least_change_taken_as_resolved": "57%"}, "Tauc gap": {"bar": "missed, with an error in a change of 23%, against a bar of 9% and 39% for predicting no change", "least_change_taken_as_resolved": "26%"}, "mean bond length": {"bar": "missed, with an error in a change of 2.7% among films, against a bar of 2% and 22% for predicting no change", "least_change_taken_as_resolved": "4%"}, "mean coordination number": {"bar": "missed, with an error in a change of 13% (15% among films), against a bar of 10% and 69% for predicting no change", "least_change_taken_as_resolved": "17%"}}}, "atoms_in_the_cell": {"La": 4, "Nb": 6, "O": 67, "Te": 23}, "density_g_per_cm3": 5.329, "youngs_modulus_gpa": 49.561, "mean_coordination": 4.788, "mean_bond_length_angstrom": 2.073, "formation_energy_ev_per_atom": -1.766, "bulk_modulus_gpa": 32.227, "shear_modulus_gpa": 19.925, "failures": [], "structure_from_the_learned_potential": {"cubic_cell_side_angstrom": 11.596, "positions_angstrom": {"La": [[4.536, 3.367, 4.618], [6.585, 8.171, 0.255], [6.754, 2.118, 7.438], [10.601, 7.373, 5.611]], "Nb": [[5.544, 11.007, 5.718], [3.136, 11.201, 2.438], [11.369, 4.662, 10.672], [1.738, 6.165, 7.716], [1.76, 2.327, 0.631], [2.481, 1.245, 6.921]], "O": [[6.371, 10.03, 9.888], [1.848, 0.083, 3.909], [2.599, 4.797, 4.375], [0.599, 5.502, 6.354], [6.936, 3.992, 5.538], [1.007, 0.057, 6.738], [3.128, 6.875, 9.37], [11.225, 9.894, 8.509], [8.033, 3.701, 8.778], [9.75, 5.799, 10.155], [4.553, 5.213, 2.817], [11.159, 0.777, 9.086], [0.988, 7.91, 7.167], [8.768, 11.083, 8.865], [3.448, 6.985, 6.882], [8.163, 8.609, 2.839], [6.779, 10.211, 4.516], [10.667, 3.278, 9.569], [2.692, 4.509, 7.712], [2.739, 3.732, 1.666], [8.369, 8.307, 9.856], [0.903, 2.244, 2.436], [10.509, 4.065, 0.65], [5.965, 7.361, 8.4], [6.963, 6.073, 1.692], [6.177, 3.008, 2.798], [6.038, 1.607, 0.44], [0.131, 2.885, 7.065], [8.49, 6.311, 4.576], [6.719, 5.731, 10.613], [10.882, 10.565, 11.204], [5.83, 1.196, 5.188], [4.162, 10.324, 4.155], [11.154, 1.71, 4.754], [11.313, 7.432, 2.844], [2.238, 2.473, 5.488], [1.976, 0.185, 1.179], [0.148, 1.537, 11.546], [4.542, 6.457, 0.398], [2.532, 1.825, 8.683], [7.816, 10.251, 0.773], [9.78, 7.166, 7.774], [10.435, 9.962, 2.466], [5.611, 4.462, 8.201], [4.736, 11.182, 1.384], [4.218, 8.867, 11.023], [1.271, 8.76, 10.537], [11.449, 9.595, 5.56], [1.451, 3.738, 10.984], [9.782, 7.879, 0.594], [9.559, 0.681, 1.487], [9.818, 4.139, 5.345], [5.408, 1.774, 9.454], [3.407, 1.811, 11.375], [2.706, 9.238, 2.379], [2.22, 10.006, 8.273], [0.42, 4.884, 2.895], [6.556, 11.278, 7.283], [3.754, 11.59, 6.514], [5.157, 9.073, 6.349], [5.419, 8.433, 2.468], [9.223, 1.893, 7.418], [0.252, 6.203, 0.48], [0.653, 5.836, 9.247], [8.691, 8.755, 5.626], [4.107, 1.375, 2.996], [4.354, 2.604, 7.1]], "Te": [[7.092, 5.543, 8.815], [0.474, 3.526, 5.299], [1.535, 9.67, 6.405], [4.852, 0.61, 10.854], [7.302, 8.26, 4.507], [0.151, 0.72, 3.276], [9.908, 3.634, 7.852], [10.161, 7.566, 9.562], [8.599, 10.598, 2.409], [1.011, 10.492, 9.777], [4.364, 8.257, 7.963], [11.29, 8.683, 1.318], [10.291, 11.529, 7.674], [7.497, 9.615, 8.497], [2.432, 5.355, 2.613], [8.27, 4.447, 4.283], [5.581, 4.989, 1.119], [5.947, 1.181, 2.366], [10.065, 0.705, 11.209], [3.993, 8.486, 3.61], [2.925, 7.556, 11.15], [3.875, 3.444, 8.786], [10.617, 5.705, 1.878]]}}, "structure_relaxed_by_dft": {"cubic_cell_side_angstrom": 11.685, "positions_angstrom": {"La": [[4.632, 3.366, 4.599], [7.101, 8.409, 0.156], [6.78, 2.175, 7.597], [10.741, 7.554, 5.538]], "Nb": [[5.482, 11.208, 5.798], [3.211, 11.172, 2.481], [11.504, 4.737, 10.701], [1.69, 6.234, 7.688], [1.725, 2.264, 0.699], [2.486, 1.389, 7.026]], "O": [[6.506, 10.031, 9.898], [1.962, 0.131, 3.984], [2.797, 4.888, 4.311], [0.576, 5.598, 6.364], [7.02, 3.971, 5.635], [1.045, 0.149, 6.982], [3.241, 6.985, 9.393], [11.384, 10.068, 8.578], [8.121, 3.802, 8.841], [9.841, 5.885, 10.06], [4.684, 5.03, 2.602], [11.143, 0.842, 9.248], [0.986, 8.033, 7.246], [8.821, 11.176, 8.832], [3.394, 7.078, 6.898], [7.758, 8.956, 2.639], [6.813, 10.311, 4.752], [10.79, 3.384, 9.58], [2.735, 4.628, 7.779], [2.736, 3.546, 1.788], [8.508, 8.394, 9.746], [0.759, 2.155, 2.452], [10.554, 4.108, 0.559], [6.009, 7.344, 8.082], [6.723, 6.461, 1.499], [6.345, 2.904, 2.876], [5.971, 1.671, 0.457], [0.106, 2.899, 7.079], [8.736, 6.19, 4.776], [6.726, 5.948, 10.569], [10.955, 10.667, 11.278], [5.903, 1.259, 5.367], [4.22, 10.55, 4.257], [11.353, 1.591, 4.824], [11.218, 7.412, 2.826], [2.241, 2.554, 5.538], [1.983, 0.211, 1.296], [0.144, 1.551, 11.591], [4.132, 5.758, 0.094], [2.513, 2.029, 8.771], [8.058, 10.624, 0.684], [9.887, 7.329, 7.699], [10.396, 9.888, 2.477], [5.706, 4.489, 8.297], [4.769, 11.241, 1.355], [4.616, 8.522, 11.285], [1.379, 8.912, 10.734], [11.557, 9.812, 5.727], [1.412, 3.808, 11.21], [9.633, 7.992, 0.548], [9.859, 0.685, 1.582], [9.869, 3.761, 5.342], [5.41, 1.818, 9.565], [3.347, 1.764, 11.416], [2.791, 9.334, 2.602], [2.267, 10.06, 8.442], [0.536, 4.867, 2.825], [6.438, 11.282, 7.444], [3.745, 0.093, 6.657], [4.864, 9.106, 6.191], [5.171, 8.018, 3.44], [9.268, 1.938, 7.566], [0.083, 6.313, 0.48], [0.706, 5.905, 9.314], [9.014, 8.989, 5.101], [4.242, 1.324, 3.059], [4.374, 2.691, 7.195]], "Te": [[7.154, 5.645, 8.794], [0.387, 3.402, 5.278], [1.52, 9.84, 6.62], [4.835, 0.659, 10.947], [7.356, 8.467, 4.443], [0.248, 0.571, 3.336], [9.951, 3.686, 7.897], [10.276, 7.636, 9.488], [8.741, 10.834, 2.395], [1.052, 10.57, 9.945], [4.38, 8.263, 7.997], [11.216, 8.603, 1.281], [10.429, 0.012, 7.767], [7.568, 9.75, 8.439], [2.644, 5.294, 2.515], [8.364, 4.408, 4.384], [5.724, 5.036, 0.917], [6.008, 1.139, 2.346], [10.156, 0.703, 11.316], [3.743, 8.663, 4.354], [3.138, 7.444, 11.242], [3.888, 3.568, 8.855], [10.735, 5.558, 1.927]]}}, "run_times": ["melt and quench on the learned potential PET-MAD-S 1.6 (with VASP's single points, to correct its pressure), 6 runs (99 to 102 atoms): 7,087 to 9,715 s each on 4 vCPUs (AMD EPYC).", "r²SCAN+rVV10 relaxation in VASP, 6 runs (99 to 102 atoms): 930 to 3,116 s each on 16 vCPUs (AMD EPYC).", "r²SCAN response to a field in VASP, 4 runs (99 to 102 atoms): 1,718 to 4,514 s each on 16 vCPUs (AMD EPYC, Intel Xeon).", "r²SCAN+rVV10 force constants in VASP, 4 runs (99 to 102 atoms): 677 to 1,627 s each on 16 vCPUs (AMD EPYC, Intel Xeon).", "r²SCAN+rVV10 elastic constants in VASP, 6 runs (99 to 102 atoms): 1,131 to 2,164 s each on 16 vCPUs (AMD EPYC, Intel Xeon).", "HSE06 levels in VASP, 4 runs (99 to 102 atoms): 267 to 461 s each on 16 vCPUs (AMD EPYC, Intel Xeon).", "r²SCAN optical spectrum in VASP, 4 runs (99 to 102 atoms): 620 to 1,788 s each on 16 vCPUs (AMD EPYC, Intel Xeon)."]}